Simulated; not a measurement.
{"material": "amorphous In₅₆Si₂₆Ga₁₀W₈ oxide", "family": "amorphous oxide semiconductors", "design": {"base": "In", "second": "W", "second_percent": 8, "third": "Si", "third_percent": 26, "fourth": "Ga", "fourth_percent": 10}, "nominal_atomic_percent": {"Ga": 3.64, "In": 20.36, "O": 63.64, "Si": 9.45, "W": 2.91}, "method": "One cell of this glass, which learned potentials quenched from the melt and DFT then relaxed. One cell's values scatter about the glass's. Springs kept the hot anions from pairing. So fast a quench leaves more disorder than a real glass has, and the composition may really crystallise or unmix. VASP then calculated the cells in r²SCAN+rVV10 at one k-point, without spin. A cell counts as relaxed if no force is over 0.15 eV/Å. A learned potential proposes how the ions follow a strain or a field, and directions in which it slides are pinned. That can leave one cell's modulus a fifth too high. The moduli are Voigt's averages, an upper bound. Neighbours are counted within 1.32 times the cation's usual distance to its three nearest anions, and their means are over the cations. The mean bond length averages each kind of bond's median. The formation energy is from the elements' crystals and molecules, whose runs had their own cutoff and k-meshes, with no correction. The electrons' responses are plain r²SCAN's. The spectrum is of independent electrons on a finer mesh, with the empty bands raised by HSE06's shift. Tauc's line is fitted where α is 30,000 to 200,000 per cm, and no gap is given where it ends well below the cells' lowest transitions. The index is at 633 nm, from ε∞ in a finite field, with that spectrum's dispersion.", "check_against_measurements": {"summary": "Against measurements on dense films and bulk glasses of oxides and oxynitrides, this method's mean error, and its root-mean-square error in a change, were: density 1% low and 5% (45 cases); Young's modulus 18% low and 21% (29 cases); index 1% high and 3% (34 cases); dielectric constant κ 3% low and 37% (76 cases); Tauc gap 13% low and 23% (31 cases, and 1 with no value). Over amorphous materials of all sorts, they were 1% high and 2% for 50 bond lengths, and 1% high and 13% for 53 coordination numbers. No formation energy or thermal conductivity was compared.", "properties": {"density": {"bar": "met", "least_change_taken_as_resolved": "12%"}, "Young's modulus": {"bar": "missed, with an error in a change of 21% (23% among films), against a bar of 11% and 64% for predicting no change", "least_change_taken_as_resolved": "26%"}, "refractive index": {"bar": "missed, with an error in a change of 4.1% among films, against a bar of 3.5% and 19% for predicting no change", "least_change_taken_as_resolved": "7%"}, "dielectric constant κ": {"bar": "missed, with an error in a change of 37% (45% among films), against a bar of 15% and 90% for predicting no change", "least_change_taken_as_resolved": "57%"}, "mean bond length": {"bar": "missed, with an error in a change of 2.7% among films, against a bar of 2% and 22% for predicting no change", "least_change_taken_as_resolved": "4%"}, "mean coordination number": {"bar": "missed, with an error in a change of 13% (15% among films), against a bar of 10% and 69% for predicting no change", "least_change_taken_as_resolved": "17%"}}}, "atoms_in_the_cell": {"Ga": 3, "In": 21, "O": 65, "Si": 10, "W": 3}, "density_g_per_cm3": 5.122, "youngs_modulus_gpa": 69.768, "mean_coordination": 4.757, "mean_bond_length_angstrom": 1.977, "formation_energy_ev_per_atom": -2.164, "static_dielectric_constant": 10.243, "refractive_index": 1.829, "tauc_gap_ev": 3.676, "bulk_modulus_gpa": 59.358, "shear_modulus_gpa": 26.75, "electronic_dielectric_constant": 3.234, "hse06_gap_between_levels_at_gamma_ev": 3.524, "failures": [], "structure_from_the_learned_potential": {"cubic_cell_side_angstrom": 11.425, "positions_angstrom": {"Ga": [[9.525, 7.594, 5.082], [3.225, 2.944, 0.788], [10.329, 3.179, 1.881]], "In": [[10.55, 0.504, 8.344], [0.513, 1.423, 10.988], [6.829, 1.98, 0.876], [5.662, 3.833, 9.878], [10.458, 10.583, 4.969], [4.488, 8.253, 5.234], [2.176, 4.367, 9.452], [0.01, 4.689, 4.198], [5.966, 3.709, 3.913], [1.893, 0.71, 6.343], [6.642, 5.282, 6.516], [5.524, 9.443, 10.135], [3.824, 5.844, 2.779], [8.464, 2.124, 4.5], [10.687, 6.262, 10.088], [7.204, 10.097, 4.756], [3.624, 8.852, 1.314], [1.28, 7.64, 3.762], [2.225, 10.158, 9.168], [3.374, 4.813, 5.647], [7.687, 6.385, 9.95]], "O": [[3.387, 9.821, 10.758], [11.279, 0.516, 6.42], [0.913, 5.429, 11.052], [3.416, 7.978, 3.338], [7.337, 8.932, 6.834], [0.184, 1.939, 1.489], [9.212, 4.656, 10.133], [6.258, 8.275, 3.979], [8.225, 7.055, 2.55], [7.414, 8.516, 9.527], [11.239, 10.756, 0.112], [10.819, 6.721, 4.174], [0.551, 6.962, 6.827], [0.878, 9.387, 7.878], [9.163, 10.478, 8.553], [9.087, 9.19, 4.252], [7.922, 6.534, 5.077], [2.027, 5.713, 4.257], [6.749, 5.156, 8.519], [5.017, 2.947, 0.419], [2.422, 0.384, 4.346], [2.807, 8.21, 6.389], [10.389, 8.527, 1.793], [5.579, 10.586, 8.496], [5.057, 3.728, 6.38], [11.314, 4.771, 1.981], [7.467, 3.729, 5.337], [7.403, 2.662, 10.241], [4.952, 6.287, 5.737], [0.683, 9.114, 5.195], [2.531, 4.577, 1.51], [1.29, 7.002, 1.716], [6.05, 5.739, 3.177], [9.857, 8.542, 6.683], [6.745, 10.856, 2.893], [10.097, 2.045, 9.824], [6.195, 5.623, 11.181], [2.098, 2.755, 10.744], [9.307, 7.128, 8.703], [1.721, 9.621, 1.746], [5.551, 9.406, 0.88], [5.213, 1.156, 6.802], [8.076, 9.273, 1.097], [3.999, 3.981, 3.745], [11.414, 4.399, 6.192], [11.393, 0.144, 3.346], [7.08, 2.355, 2.882], [3.886, 5.102, 10.306], [8.6, 0.264, 5.284], [1.174, 2.763, 3.926], [2.858, 2.465, 6.564], [4.259, 2.831, 8.758], [9.164, 7.028, 0.061], [9.004, 2.869, 0.687], [3.229, 10.975, 7.438], [4.83, 7.535, 9.875], [6.931, 0.051, 0.306], [0.244, 5.042, 8.703], [9.925, 3.256, 3.639], [2.332, 5.082, 7.421], [4.108, 6.847, 0.923], [5.235, 10.181, 5.788], [0.992, 0.469, 9.226], [0.473, 8.23, 10.676], [2.692, 1.422, 1.765]], "Si": [[4.868, 11.023, 7.155], [6.841, 10.297, 1.413], [8.961, 3.108, 10.468], [1.166, 5.455, 1.208], [4.37, 2.499, 7.188], [1.246, 8.434, 6.632], [7.064, 6.899, 3.688], [4.732, 6.351, 10.919], [8.878, 7.924, 1.371], [0.717, 5.396, 7.191]], "W": [[8.61, 8.832, 8.049], [0.294, 9.179, 0.729], [1.422, 1.244, 3.107]]}}, "structure_relaxed_by_dft": {"cubic_cell_side_angstrom": 11.335, "positions_angstrom": {"Ga": [[9.43, 7.532, 5.05], [3.198, 2.899, 0.817], [10.226, 3.148, 1.843]], "In": [[10.476, 0.469, 8.272], [0.498, 1.408, 10.903], [6.771, 1.88, 0.8], [5.595, 3.836, 9.802], [10.35, 10.46, 4.974], [4.453, 8.178, 5.237], [2.175, 4.294, 9.341], [0.011, 4.647, 4.131], [5.952, 3.668, 3.743], [1.898, 0.613, 6.319], [6.579, 5.211, 6.442], [5.557, 9.498, 10.154], [3.796, 5.811, 2.756], [8.412, 2.071, 4.461], [10.641, 6.243, 9.981], [7.132, 10.021, 4.705], [3.605, 8.809, 1.347], [1.272, 7.597, 3.75], [2.243, 10.028, 9.17], [3.327, 4.705, 5.582], [7.647, 6.334, 9.884]], "O": [[3.438, 9.9, 10.779], [11.189, 0.518, 6.359], [0.971, 5.457, 10.92], [3.392, 7.932, 3.349], [7.224, 8.721, 6.767], [0.192, 1.913, 1.501], [9.133, 4.638, 10.082], [6.193, 8.22, 3.927], [8.147, 7.011, 2.471], [7.391, 8.46, 9.512], [11.088, 10.703, 0.148], [10.733, 6.675, 4.136], [0.487, 6.913, 6.823], [0.865, 9.345, 7.853], [9.01, 10.437, 8.455], [8.986, 9.106, 4.161], [7.849, 6.449, 5.0], [1.999, 5.65, 4.211], [6.697, 5.128, 8.452], [4.995, 2.944, 0.44], [2.426, 0.31, 4.323], [2.789, 8.103, 6.417], [10.368, 8.445, 1.827], [5.676, 10.504, 8.424], [4.989, 3.728, 6.448], [11.206, 4.756, 1.905], [7.36, 3.65, 5.26], [7.325, 2.617, 10.101], [4.903, 6.2, 5.615], [0.714, 9.06, 5.179], [2.512, 4.545, 1.505], [1.293, 6.987, 1.706], [5.996, 5.693, 3.064], [9.786, 8.589, 6.591], [6.724, 10.854, 2.848], [10.034, 2.041, 9.692], [6.118, 5.654, 11.096], [2.053, 2.751, 10.689], [9.261, 7.084, 8.577], [1.724, 9.644, 1.796], [5.594, 9.127, 1.003], [5.188, 1.161, 6.776], [8.124, 9.297, 1.087], [3.979, 3.909, 3.691], [11.213, 4.371, 6.12], [11.26, 0.122, 3.345], [7.097, 2.306, 2.781], [3.859, 5.133, 10.128], [8.503, 0.243, 5.297], [1.184, 2.715, 3.93], [2.808, 2.412, 6.529], [4.158, 2.76, 8.766], [9.153, 7.036, 0.024], [8.927, 2.763, 0.635], [3.257, 10.851, 7.454], [4.747, 7.62, 9.796], [6.661, 11.266, 0.199], [0.19, 4.932, 8.631], [9.82, 3.252, 3.598], [2.263, 5.023, 7.327], [3.991, 6.807, 0.889], [5.2, 10.114, 5.736], [1.003, 0.432, 9.164], [0.611, 8.253, 10.59], [2.689, 1.356, 1.76]], "Si": [[4.884, 10.935, 7.13], [6.789, 10.173, 1.417], [8.884, 3.071, 10.339], [1.172, 5.444, 1.173], [4.308, 2.466, 7.186], [1.224, 8.363, 6.623], [6.999, 6.847, 3.616], [4.662, 6.387, 10.793], [8.862, 7.903, 1.355], [0.644, 5.328, 7.128]], "W": [[8.504, 8.763, 7.985], [0.33, 9.152, 0.757], [1.406, 1.188, 3.101]]}}, "run_times": ["melt and quench on the learned potential PET-MAD-S 1.6 (with VASP's single points, to correct its pressure), 6 runs (99 to 102 atoms): 2,897 to 5,956 s each on 16 vCPUs (AMD EPYC, Intel Xeon).", "r²SCAN+rVV10 relaxation in VASP, 6 runs (99 to 102 atoms): 1,031 to 24,313 s each on 16 vCPUs (AMD EPYC).", "r²SCAN response to a field in VASP, 4 runs (99 to 102 atoms): 1,407 to 3,746 s each on 16 vCPUs (AMD EPYC, Intel Xeon).", "r²SCAN+rVV10 force constants in VASP, 4 runs (99 to 102 atoms): 1,131 to 5,657 s each on 16 vCPUs (AMD EPYC).", "r²SCAN+rVV10 elastic constants in VASP, 6 runs (99 to 102 atoms): 2,705 to 4,080 s each on 16 vCPUs (AMD EPYC, Intel Xeon).", "HSE06 levels in VASP, 4 runs (99 to 102 atoms): 278 to 337 s each on 16 vCPUs (AMD EPYC).", "r²SCAN optical spectrum in VASP, 4 runs (99 to 102 atoms): 1,106 to 1,940 s each on 16 vCPUs (AMD EPYC, Intel Xeon)."]}